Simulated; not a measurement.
{"formula": "CoTi6N4", "space_group": "Cmcm", "property": "Bader charges", "method": {"name": "r²SCAN, with Bader's analysis of the density", "program": "our DFT code", "known_error": "In our tests on over 100 crystals, our DFT code's and VASP's mean charges of an element differed by 0.01 e in the median, and by about 0.3 e at most, in perchlorates, where our DFT code's match a calculation with all the electrons."}, "notes": ["Sites are numbered by element in the order of the structure's list, and are given only where an element's atoms differ by 0.05 e or more.", "A Bader charge is not an oxidation state: in a salt it's usually smaller, and in an alloy it also counts how the atoms share the space.", "Our own script averages the atoms' charges, and gives any maximum of the density on a bond between two like atoms of a non-metal or metalloid to those atoms.", "Electrons between the atoms, as in an electride, count as an atom's unless the density has a maximum there.", "The remaining notes are on the crystal's structure and ground state.", "r²SCAN can give a metal moments that are too large, or that the real one lacks, and can choose the wrong order."], "caution": "The crystal's structure or ground state is in some doubt; see the notes after the results.", "structure": {"cell": {"a": 2.998, "b": 10.122, "c": 15.763}, "sites": [["Co", "4c", 0, 0.1624, 0.25], ["Ti", "4a", 0, 0, 0], ["Ti", "4c", 0, 0.8453, 0.25], ["Ti", "8f", 0, 0.2762, 0.0802], ["Ti", "8f", 0, 0.4586, 0.6537], ["N", "8f", 0, 0.0925, 0.6214], ["N", "8f", 0, 0.3626, 0.54]], "relaxed_in": "r²SCAN", "starting_structure": "a calculated one from the Alexandria database"}, "values": {"mean_charges_e": {"Co": -1.96, "Ti": 1.56, "N": -1.85}, "charges_of_unlike_sites_e": {"Ti1": 1.78, "Ti2": 1.15, "Ti3": 1.73, "Ti4": 1.48}, "mean_basin_volumes_Å3": {"Co": 19.7, "Ti": 9.0, "N": 11.4}}, "ground_state": {"method": "r²SCAN", "program": "our DFT code", "energy_above_hull_meV_per_atom": 19, "magnetic_order": "ferromagnetic", "kind_of_order_is_decided_in_this_method": false}, "notes_on_the_results": {"notes": ["The remaining notes are on the crystal's structure and ground state.", "The magnetic order is undecided, since the lowest states are too close to rank with confidence."]}, "run_times": {"this_property": ["Our DFT code, r²SCAN single point with Bader charges (22 atoms, 432 k-points, spin-polarised): 2.1 min on 16 vCPUs (AMD EPYC)."]}}